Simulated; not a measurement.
{"series": "infrared bands: on α-cristobalite SiO₂(101) with 4.9 single silanols per nm²: a precursor of Hf binds at O–H and loses OMe as MeOH", "what_changes": "the rest of the precursor", "about": "These values are gathered from the members' own records, and the series may have further members that aren't given here. A pair of members is compared in the methods that have both. The methods disagree on it if two put it in opposite orders, each by more than any stated margin, and it's otherwise too close to tell if one is within that margin. Signs are counted likewise. A percentage is null where the mean size is within the margin. Agreement between methods doesn't show that they're right.", "quantities": [{"quantity": "the harmonic wavenumber of the mean O–H stretch of hydrogen-bonded OH on A, after the step, in cm⁻¹", "methods_and_checks": ["Plane-wave PAW DFT on slabs in VASP 6.6.1, with each method's force constants at its own minimum, for the atoms around the named group alone. In the quantity's name, M stands for an added group's central atom, A for one of the face's own atoms other than C, N, O or a chalcogen, and Hal for a halogen. A mean is over r²SCAN+rVV10's modes of that motion, by our code's assignment, whatever their phase or intensity, so neither it nor a highest mode need be where a member's band peaks. The other methods' modes are matched to those. Anharmonicity, which these values lack, lowers a stretch of H by about 4%, or more if it's hydrogen-bonded. Against 27 measured bands of groups on oxides and nitrides, mostly as powders or films, r²SCAN+rVV10's wavenumbers (with anharmonicity for stretches of H, and otherwise harmonic) are a median 1.5% off, or 27 cm⁻¹, with 11 too high. 25 are within 6%, and the worst is 9% off. Of 24 differences of 20 cm⁻¹ or more between like bands, 19 have the right sign, and their median error is 60%. 2 more measured bands couldn't be matched with a calculated one. 1 hadn't finished, and couldn't turn the verdict. That missed our marks, which were a median of 2.5%, nine in ten within 6%, four signs in five, and differences to 50%."], "members": [{"member": "Hf(MeCp)₂Me(OMe)", "note": "Here it's the mean O–H stretch of hydrogen-bonded OH on Si.", "r²SCAN+rVV10": 3594.0, "rev-vdW-DF2": 3469.0, "PBEsol": 3371.0}, {"member": "Hf(OMe)₄ monomer", "note": "Here it's the mean O–H stretch of hydrogen-bonded OH on Si. Its own record lists a doubt.", "r²SCAN+rVV10": 3331.0, "rev-vdW-DF2": 3199.0, "PBEsol": 3114.0}], "agreement": {"margin": 10.0, "all methods": {"on_each_member's_sign": {"agree": 2, "disagree": 0}, "on_each_pair's_order": {"agree": 1, "disagree": 0}}, "rev-vdW-DF2 against r²SCAN+rVV10": {"on_each_member's_sign": {"agree": 2, "disagree": 0}, "on_each_pair's_order": {"agree": 1, "disagree": 0}, "mean_difference": -128.0, "mean_absolute_difference_as_percent_of_the_mean_size": 3.7, "mean_absolute_difference_in_changes_between_members_as_percent_of_their_mean_size": 2.7}, "PBEsol against r²SCAN+rVV10": {"on_each_member's_sign": {"agree": 2, "disagree": 0}, "on_each_pair's_order": {"agree": 1, "disagree": 0}, "mean_difference": -220.0, "mean_absolute_difference_as_percent_of_the_mean_size": 6.4, "mean_absolute_difference_in_changes_between_members_as_percent_of_their_mean_size": 2.3}}}, {"quantity": "the harmonic wavenumber of the highest heavy-atom stretch of O on A and M, after the step, in cm⁻¹", "methods_and_checks": ["Plane-wave PAW DFT on slabs in VASP 6.6.1, with each method's force constants at its own minimum, for the atoms around the named group alone. In the quantity's name, M stands for an added group's central atom, A for one of the face's own atoms other than C, N, O or a chalcogen, and Hal for a halogen. A mean is over r²SCAN+rVV10's modes of that motion, by our code's assignment, whatever their phase or intensity, so neither it nor a highest mode need be where a member's band peaks. The other methods' modes are matched to those. Anharmonicity, which these values lack, lowers a stretch of H by about 4%, or more if it's hydrogen-bonded. Against 27 measured bands of groups on oxides and nitrides, mostly as powders or films, r²SCAN+rVV10's wavenumbers (with anharmonicity for stretches of H, and otherwise harmonic) are a median 1.5% off, or 27 cm⁻¹, with 11 too high. 25 are within 6%, and the worst is 9% off. Of 24 differences of 20 cm⁻¹ or more between like bands, 19 have the right sign, and their median error is 60%. 2 more measured bands couldn't be matched with a calculated one. 1 hadn't finished, and couldn't turn the verdict. That missed our marks, which were a median of 2.5%, nine in ten within 6%, four signs in five, and differences to 50%."], "members": [{"member": "Hf(MeCp)₂Me(OMe)", "note": "Here it's the highest heavy-atom stretch of O on Hf and Si.", "r²SCAN+rVV10": 1033.0, "rev-vdW-DF2": 997.0, "PBEsol": 1008.0}, {"member": "Hf(OMe)₄ monomer", "note": "Here it's the highest heavy-atom stretch of O on Hf and Si. Its own record lists a doubt.", "r²SCAN+rVV10": 1044.0, "rev-vdW-DF2": 1012.0, "PBEsol": 1027.0}], "agreement": {"margin": 10.0, "all methods": {"on_each_member's_sign": {"agree": 2, "disagree": 0}, "on_each_pair's_order": {"agree": 1, "disagree": 0}}, "rev-vdW-DF2 against r²SCAN+rVV10": {"on_each_member's_sign": {"agree": 2, "disagree": 0}, "on_each_pair's_order": {"agree": 1, "disagree": 0}, "mean_difference": -34.0, "mean_absolute_difference_as_percent_of_the_mean_size": 3.3, "mean_absolute_difference_in_changes_between_members_as_percent_of_their_mean_size": 36.4}, "PBEsol against r²SCAN+rVV10": {"on_each_member's_sign": {"agree": 2, "disagree": 0}, "on_each_pair's_order": {"agree": 1, "disagree": 0}, "mean_difference": -21.0, "mean_absolute_difference_as_percent_of_the_mean_size": 2.0, "mean_absolute_difference_in_changes_between_members_as_percent_of_their_mean_size": 72.7}}}]}